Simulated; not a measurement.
{"formula": "C20H22CdN8O6", "space_group": "P-1", "property": "orbital make-up of the electronic states", "method": {"name": "r²SCAN+rVV10, with Löwdin's projections of the states", "program": "our DFT code", "known_error": "In our tests on 61 crystals, our DFT code and VASP agreed within 0.05 eV on a centre and 1 point on a share nine times in ten, but another choice of orbitals often changes a share by 10 to 60% of itself, and typically moves a centre by 0.1 eV, or by 0.3 for an early metal's d and 0.7 for a metal's p."}, "notes": ["Our DFT code projects the states on free atoms' orbitals, made orthogonal by Löwdin's method, and our own script averages over energy, so counts and shares are approximate.", "A shell's centre is the mean energy of the middle 80% of its filled states, over all its element's atoms, and its marks are the means around their 10% and 90% points. Its count includes its share of the bonds, so a formally empty shell has one too.", "What a shell has below the lowest energy that is counted, as in the 2s bands of N, O and F, is left out, so its count can be short.", "In our tests against measurement (in arXiv:1505.05245 and arXiv:2007.11150), r²SCAN put the d states of Zn and Cd 1.6 to 3.2 eV too high.", "Energies are from the valence-band top, and states are counted down to −12 eV, or −17 for Cd 4d. A shell may have gaps between its marks, so its centre is a mean and needn't be a level. Weight in a distant band can pull a mark far out, and the centre too.", "The shares of the highest filled and the lowest empty state are means over any states that are degenerate with them. Those within 0.3 eV can differ, since a flatter band nearby can outweigh that state.", "The rest of the states lies in shells that aren't named, such as most elements' outer s, or in no orbital, as between the atoms. Most metals' empty p shells aren't projected on, so their neighbours' counts and shares take in part of that weight.", "The remaining notes are on the crystal's structure and ground state.", "The gap in r²SCAN+rVV10 is typically 20 to 30% too narrow, by our tests."], "structure": {"cell": {"a": 5.572, "b": 9.634, "c": 11.041, "alpha": 69.09, "beta": 79.4, "gamma": 83.13}, "sites": [["Cd", "1a", 0, 0, 0], ["C", "2i", 0.0161, 0.6035, 0.2054], ["C", "2i", 0.0426, 0.5357, 0.7075], ["C", "2i", 0.0939, 0.3929, 0.3941], ["C", "2i", 0.1643, 0.1201, 0.2013], ["C", "2i", 0.2129, 0.6735, 0.2185], ["C", "2i", 0.2949, 0.4578, 0.4061], ["C", "2i", 0.3538, 0.5967, 0.3188], ["C", "2i", 0.4508, 0.3161, 0.1153], ["C", "2i", 0.4668, 0.8666, 0.1337], ["C", "2i", 0.4768, 0.1151, 0.3283], ["O", "2i", 0.0601, 0.1658, 0.1019], ["O", "2i", 0.1443, 0.1931, 0.5807], ["O", "2i", 0.1521, 0.8051, 0.5229], ["N", "2i", 0.0254, 0.2516, 0.4895], ["N", "2i", 0.2647, 0.8146, 0.1322], ["N", "2i", 0.3464, 0.1859, 0.2171], ["N", "2i", 0.3539, 0.0797, 0.8681], ["H", "2i", 0.0865, 0.3392, 0.8746], ["H", "2i", 0.1095, 0.0197, 0.2846], ["H", "2i", 0.1932, 0.5909, 0.7165], ["H", "2i", 0.3406, 0.3548, 0.0365], ["H", "2i", 0.3433, 0.9287, 0.7049], ["H", "2i", 0.4016, 0.3976, 0.4834], ["H", "2i", 0.3744, 0.0235, 0.3999], ["H", "2i", 0.3613, 0.7125, 0.922], ["H", "2i", 0.451, 0.4039, 0.1564], ["H", "2i", 0.5089, 0.6494, 0.3268], ["H", "2i", 0.4998, 0.1957, 0.3731]], "relaxed_in": "r²SCAN+rVV10", "starting_structure": "a measured one from the Crystallography Open Database"}, "values": {"filled_shells": {"Cd 4d": {"electrons_per_atom": 9.9, "centre_eV": -6.87, "lower_mark_eV": -7.8, "upper_mark_eV": -4.9}, "C 2p": {"electrons_per_atom": 2.7, "centre_eV": -5.15, "lower_mark_eV": -9.1, "upper_mark_eV": -1.7}, "O 2p": {"electrons_per_atom": 4.5, "centre_eV": -3.56, "lower_mark_eV": -8.2, "upper_mark_eV": -1.1}, "N 2p": {"electrons_per_atom": 3.0, "centre_eV": -4.65, "lower_mark_eV": -8.4, "upper_mark_eV": -0.6}, "H 1s": {"electrons_per_atom": 0.7, "centre_eV": -5.59, "lower_mark_eV": -9.3, "upper_mark_eV": -2.9}}, "shares_within_0.3_eV_of_the_valence_band_top_percent": {"N 2p": 50, "C 2p": 39, "O 2p": 8, "Cd 4d": 1, "the rest": 2}, "shares_within_0.3_eV_of_the_conduction_band_bottom_percent": {"O 2p": 39, "N 2p": 30, "C 2p": 28, "the rest": 3}, "shares_of_the_highest_filled_state_percent": {"N 2p": 48, "C 2p": 36, "O 2p": 12, "H 1s": 1, "Cd 4d": 1, "the rest": 2}, "shares_of_the_lowest_empty_state_percent": {"O 2p": 37, "C 2p": 30, "N 2p": 30, "the rest": 3}}, "ground_state": {"method": "r²SCAN+rVV10", "program": "our DFT code", "energy_above_hull_meV_per_atom": 315, "magnetic_order": "none"}, "notes_on_the_results": {"notes": ["The remaining notes are on the crystal's structure and ground state.", "Its volume ends 7% smaller than in the measured structure from which it began. The calculation leaves out thermal and zero-point expansion."]}, "run_times": {"this_property": ["Our DFT code, r²SCAN+rVV10 single point with density of states (57 atoms, 45 k-points, 420-point k-mesh for the density of states): 2.5 min on 16 vCPUs (AMD EPYC)."]}}